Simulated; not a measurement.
{"formula": "Na2TlAcBr6", "space_group": "R3", "property": "spin–orbit splittings at the band edges", "method": {"name": "r²SCAN with spin–orbit coupling", "program": "dft", "known_error": "In our tests on 11 semiconductors with no atom heavier than tellurium, r²SCAN's split-off energies were typically 5% under the measured ones (in Carrier and Wei, arXiv:cond-mat/0403409), while its gaps are usually too narrow, and its spin splittings have had only one test against measurement (Sakano et al., arXiv:1205.3005)."}, "notes": ["The bands, and so the gap, were made self-consistent with spin–orbit coupling, with no atom moved.", "The ground state's gap with the coupling is from another run, whose band edges were sought in another way.", "Coordinates of k are in the reciprocal axes of the conventional cell.", "The remaining notes are on the crystal's structure and ground state.", "Without spin–orbit coupling, the gap in r²SCAN+rVV10 of a halide of Tl or Pb is typically about 10% too narrow.", "With spin–orbit coupling a gap in r²SCAN+rVV10 is usually too narrow, so it needn't be nearer the real one than the gap without."], "structure": {"cell": {"a": 7.667, "c": 20.152}, "sites": [["Na", "3a", 0, 0, 0], ["Na", "3a", 0, 0, 0.4907], ["Tl", "3a", 0, 0, 0.2079], ["Ac", "3a", 0, 0, 0.6907], ["Br", "9b", 0.0195, 0.3203, 0.0879], ["Br", "9b", 0.0129, 0.6031, 0.255]], "relaxed_in": "r²SCAN+rVV10", "starting_structure": "a calculated one from the Alexandria database"}, "values": {"r²SCAN_gap_without_the_coupling_eV": 4.5, "r²SCAN_gap_with_the_coupling_eV": 4.12, "valence_top_at": "near k = (0.08, −0.04, 1.5)", "conduction_bottom_at": "near k = (0, 0.14, 1.43)", "valence_spin_splitting_meV": 11, "valence_spin_splitting_coefficient_α_eV_Å": 0.09, "conduction_spin_splitting_meV": 120, "conduction_spin_splitting_coefficient_α_eV_Å": 0.54}, "ground_state": {"method": "r²SCAN+rVV10", "program": "dft", "energy_above_hull_meV_per_atom": 81, "magnetic_order": "none"}, "notes_on_the_results": {"notes": ["Without the coupling, neither edge is a threefold level that lies clear of the other bands, so no split-off energy is given.", "Spins at the valence edge: the band's two branches lie 11 meV apart. The edge lies 0.068 Å⁻¹ from the zone-boundary point k = (0, 0, 1.5), where time reversal makes them meet, and 3.1 meV higher than the band there. Near that point they part by 2αk, with a linear coefficient α of 0.09 eV Å across [0 0 1] and next to nothing along it. The spins circle round the point at right angles to k, in Rashba's pattern. Their component along any one axis makes up at most 49% of their squared length, with each direction of k weighted by its splitting squared. Rashba's pattern makes up 96% of the spins' squared length, with the same weights.", "Spins at the conduction edge: the band's two branches lie 124 meV apart. The edge lies 0.130 Å⁻¹ from the zone-boundary point k = (0, 0, 1.5), where time reversal makes them meet, and 34 meV lower than the band there. Near that point they part by 2αk, with a linear coefficient α of 0.54 eV Å across [0 0 1] and 0.24 along it. The spins circle round the point at right angles to k, in Rashba's pattern. Their component along any one axis makes up at most 48% of their squared length, with each direction of k weighted by its splitting squared. Rashba's pattern makes up 91% of the spins' squared length, with the same weights."]}, "run_times": {"this_property": ["r²SCAN single point, 2 runs (10 atoms): 18 s (3×3×3 k-mesh) and 39 s (5×5×5 k-mesh) on 4 vCPUs (Intel Xeon).", "r²SCAN single point with band energies, 2 runs (10 atoms, 3×3×3 k-mesh): 23 s (bands at 3 k-points) and 52 s (bands at 51 k-points) on 4 vCPUs (Intel Xeon).", "r²SCAN+SOC single point with band energies (10 atoms, 3×3×3 k-mesh, with a search for the band edges over many further k-points): 5.4 min on 16 vCPUs (Intel Xeon).", "Together these used 95 vCPU-minutes."]}}